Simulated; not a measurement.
{"property": "how strain changes a hop's barrier", "host": "polar orthorhombic HfO2", "formula": "HfO2", "defect": "an interstitial Ti", "symbol": "Ti_i", "method": "Plane-wave PAW DFT, in a supercell of 144 sites with one k-point away from Γ, Gaussian smearing of 0.01 eV and no symmetry, at 0 K and without vibrations, dispersion or spin–orbit coupling. The starts are the lowest form and the highest saddle of the lowest path for long-range travel that a search with elastic bands had found in r²SCAN, without strain and with an older build. r²SCAN relaxed the atoms to 0.005 eV/Å without strain, and to 0.01 at each strain of the series. The saddle, to twice those forces, came from a minimum-mode search that tested its curvature and order once but not its ends, and was mostly followed by relaxations across that mode and our own Newton steps along it. HSE06 and PBEsol each moved the atoms again, without strain. Each method has its own lattice and elastic constants, and its cutoff's middle is 570 eV in r²SCAN, 510 eV in HSE06 and 510 eV in PBEsol. Each relaxed cell was searched for lower electronic states. A strained one starts from the unstrained structure and magnetic order, so another form may come lower under strain. Dipoles come from the stress less the perfect supercell's, averaged over the defect's own symmetry. Charged formation energies have Kumagai and Oba's correction, with r²SCAN's static permittivity and its slope in the strain. Their dipoles take the band edge's own slope, in place of the program's estimated offset. A barrier is a plain difference of energies.", "known_error": "This kind missed its check against measurements. The main methods missed five measured migration volumes, all small, by 93% of their mean size on average. Only one was in a host with a gap, germanium, where r²SCAN has the right sign but over twice the size. No saddle's anisotropy was checked. A migration volume can depend on the supercell's size, mostly in oxides and Ge. In r²SCAN a larger supercell changed 13 of 77 migration volumes by over 10% and 0.5 Å³, with a median of 19% among those. Ten of them were among the 32 in oxides, and two among the five in Ge.", "definitions": "Strain and stress are positive in tension. The conventional cell's a lies along x and its b in the plane of x and y, and tensors are listed as xx, yy, zz, yz, xz and xy. The elastic dipole is minus the formation energy's slope in the strain, with the atoms' chemical potentials fixed. The relaxation volume is that energy's slope in the pressure, where 1 Å³ is 6.24 meV/GPa. It's the crystal's change of volume at a fixed number of sites. An atom's listed neighbours are only its nearest, and may leave out bonds that are over about a tenth longer. A charged defect's values depend on where its electrons go, and have the Fermi level tied to the valence band's top unless they name the conduction band. Where a strain splits either edge, dipoles and slopes take its mean. The barrier is the saddle's energy over the lowest form's, which needn't lie beside it, and leaves out the defect's formation. The migration dipole is the saddle's less the mean over the lowest form's orientations, and a positive migration volume means that pressure raises the barrier. Under biaxial strain the crystal is a film on the named plane with a free face, and under uniaxial stress a bar along the named direction with free sides, both by linear elasticity.", "notes": ["This charge needn't be the stable one at a given Fermi level.", "Without strain, one such path runs only along one line, or any equivalent one, and the search found none as low that spreads further.", "At a biaxial strain of -2% in r²SCAN, the saddle may have changed its form, as an atom moved 0.31 Å and its energy is 20 meV lower than the stresses account for."], "host_crystal": {"space_group": "Pca2_1", "a_b_c_Å": {"r²SCAN": [5.246, 5.03, 5.059], "HSE06": [5.245, 5.034, 5.061], "PBEsol": [5.228, 5.018, 5.042]}, "volume_per_atom_Å3": {"r²SCAN": 11.12, "HSE06": 11.14, "PBEsol": 11.02}, "bulk_modulus_GPa": {"r²SCAN": 223, "HSE06": 222, "PBEsol": 222}, "elastic_constants_in_r²SCAN_GPa": {"C11": 391, "C12": 149, "C13": 112, "C22": 419, "C23": 134, "C33": 411, "C44": 98, "C55": 94, "C66": 138}, "band_gap_eV": {"r²SCAN": 4.94, "HSE06": 6.09, "PBEsol": 4.34}, "gap_under_pressure_meV_per_GPa": {"r²SCAN": 11.1, "HSE06": 8.8, "PBEsol": 11.4}}, "lowest_form": {"charge": 4, "net_spin_μB": 0, "structure_in_r²SCAN": {"point_group_within_0.1_Å": "1", "in_words": "One Ti lies between the sites, with 6 O at 1.86 to 2.00 Å. The host's other largest moves are O by 0.70 Å, Hf by 0.51 Å, Hf by 0.49 Å and O by 0.39 Å.", "nearest_atoms_Å": ["Ti 0.00 0.00 0.00", "O 1.30 0.92 -0.95", "O -0.43 -1.19 -1.42", "O -1.16 -1.19 0.94", "O 1.32 -1.10 0.89", "O -0.10 1.34 1.40", "O -1.31 1.28 -0.81", "Hf -2.72 -0.16 -0.12", "Hf 0.76 0.03 2.77", "O 2.33 -3.98 1.41"]}, "Bader_charges_and_volumes_in_r²SCAN": "Ti +2.22 e and 6.3 Å³; the perfect host's Hf +2.74 e and 9.8 Å³; the perfect host's O -1.37 e and 11.8 Å³", "elastic_dipole_eV": {"r²SCAN": [49.6, 20.5, 27.6, 3.9, 5.1, -0.4], "HSE06": [51.3, 20.3, 28.7, 3.9, 4.7, -0.3], "PBEsol": [43.0, 18.3, 24.4, 3.5, 5.7, -0.6]}, "relaxation_volume_Å3": {"r²SCAN": 24.0, "HSE06": 25.1, "PBEsol": 20.7}, "relaxation_volume_with_the_Fermi_level_at_the_conduction_band_Å3": {"r²SCAN": 31.1, "HSE06": 30.7, "PBEsol": 28.0}}, "saddle": {"charge": 4, "net_spin_μB": 0, "structure_in_r²SCAN": {"point_group_within_0.1_Å": "1", "in_words": "One Ti lies between the sites, with 4 O at 1.75 to 1.83 Å. The host's other largest moves are Hf by 0.65 Å, O by 0.58 Å, Hf by 0.48 Å and Hf by 0.44 Å.", "nearest_atoms_Å": ["Ti 0.00 0.00 0.00", "O -1.54 0.43 0.71", "O 1.25 1.06 0.64", "O 0.19 -1.75 -0.43", "O -0.17 0.78 -1.65", "Hf -1.31 -1.06 -1.96", "Hf -0.75 2.35 1.25", "Hf 2.33 -0.75 1.30"]}, "Bader_charges_and_volumes_in_r²SCAN": "Ti +2.07 e and 7.1 Å³", "elastic_dipole_eV": {"r²SCAN": [41.0, 16.8, 25.3, 12.9, 6.7, 1.5], "HSE06": [42.8, 17.6, 27.4, 12.8, 7.3, 1.6], "PBEsol": [38.3, 15.2, 22.2, 12.4, 5.5, 1.2]}, "relaxation_volume_Å3": {"r²SCAN": 20.4, "HSE06": 21.9, "PBEsol": 18.4}, "relaxation_volume_with_the_Fermi_level_at_the_conduction_band_Å3": {"r²SCAN": 27.5, "HSE06": 27.5, "PBEsol": 25.7}}, "hop": {"largest_moves_between_its_ends": "Ti by (-1.4, 0.0, 2.5) Å", "barrier_eV": {"r²SCAN": 2.63, "HSE06": 2.8, "PBEsol": 2.48}, "migration_dipole_eV": {"r²SCAN": [-8.7, -3.8, -2.4, 12.9, 6.7, 1.5], "HSE06": [-8.6, -2.7, -1.4, 12.8, 7.3, 1.6], "PBEsol": [-4.7, -3.1, -2.3, 12.4, 5.5, 1.2]}, "migration_volume_Å3": {"r²SCAN": -3.6, "HSE06": -3.2, "PBEsol": -2.4}, "slopes_of_the_barrier": {"meV_per_%_of_biaxial_strain": {"(0 0 1)": {"r²SCAN": 110, "HSE06": 105, "PBEsol": 63}}, "meV_per_%_of_strain_under_uniaxial_stress": {"[1 0 0]": {"r²SCAN": 71, "HSE06": 75, "PBEsol": 32}}}, "classical_rates_with_an_assumed_prefactor_of_1e13_per_s": {"at_400_°C": {"log10_of_hops_per_s": {"r²SCAN": -6.7, "HSE06": -8.0, "PBEsol": -5.6}, "factor_at_1_GPa_of_pressure": {"r²SCAN": 1.5, "HSE06": 1.4, "PBEsol": 1.3}, "range_of_the_methods_in_decades": 2.4}}}, "agreement_of_the_methods": "Each of the defect's volumes and slopes has 3 methods. Of the 7 that aren't close to zero, they agree on every sign, and their range is a median 17% of the largest size.", "series_in_r²SCAN": {"hydrostatic_pressure": {"volume_change_%": [-1.5, 0.0, 1.5], "pressure_GPa": [3.49, 0.0, -3.19], "lowest_form": {"mean_distance_from_Ti_to_its_6_nearest_O_Å": [1.923, 1.925, 1.929]}, "saddle": {"mean_distance_from_Ti_to_its_4_nearest_O_Å": [1.784, 1.788, 1.791]}, "barrier_eV": [2.562, 2.634, 2.711]}, "biaxial_strain_on_(0 0 1)": {"strain_%": [-2.0, -1.0, 0.0, 1.0, 2.0], "stress_GPa": [-10.48, -5.03, 0.0, 4.53, 8.4], "volume_change_per_unit_strain": 1.4, "lowest_form": {"mean_distance_from_Ti_to_its_6_nearest_O_Å": [1.924, 1.925, 1.925, 1.928, 1.933]}, "saddle": {"mean_distance_from_Ti_to_its_4_nearest_O_Å": [1.772, 1.783, 1.788, 1.794, 1.8]}, "barrier_eV": [2.408, 2.535, 2.634, 2.753, 2.878]}, "uniaxial_stress_along_[1 0 0]": {"strain_%": [-1.0, 0.0, 1.0], "stress_GPa": [-3.38, 0.0, 3.15], "volume_change_per_unit_strain": 0.52, "lowest_form": {"mean_distance_from_Ti_to_its_6_nearest_O_Å": [1.928, 1.925, 1.925]}, "saddle": {"mean_distance_from_Ti_to_its_4_nearest_O_Å": [1.788, 1.788, 1.789]}, "barrier_eV": [2.576, 2.634, 2.717]}}, "run_times": ["r²SCAN relaxation and search for lower states of the perfect supercell, in the DFT code (144 atoms): 171 s on 16 vCPUs (AMD EPYC).", "r²SCAN relaxation and search for lower states, in the DFT code (145 atoms): 250 s on 16 vCPUs (AMD EPYC).", "r²SCAN relaxations and searches for lower states under strain of the perfect supercell, in the DFT code, 3 runs (144 atoms): 252 to 462 s each on 16 vCPUs (AMD EPYC).", "r²SCAN relaxations and searches for lower states under strain, in the DFT code (145 atoms): 1,424 s on 16 vCPUs (AMD EPYC).", "r²SCAN saddle search and search for lower states, in the DFT code (145 atoms): 764 s on 16 vCPUs (Intel Xeon).", "r²SCAN saddle searches and searches for lower states under strain, in the DFT code (145 atoms): 2,390 s on 16 vCPUs (AMD EPYC).", "HSE06 relaxation and search for lower states of the perfect supercell, in the DFT code (144 atoms): 43 s on one H200.", "HSE06 relaxation and search for lower states, in the DFT code (145 atoms): 43 s on one H200.", "HSE06 saddle search and search for lower states, in the DFT code (145 atoms): 49 s on one H200.", "PBEsol relaxation and search for lower states of the perfect supercell, in the DFT code (144 atoms): 105 s on 8 vCPUs (AMD EPYC).", "PBEsol relaxation and search for lower states, in the DFT code (145 atoms): 236 s on 8 vCPUs (AMD EPYC).", "PBEsol saddle search and search for lower states, in the DFT code (145 atoms): 231 s on 8 vCPUs (AMD EPYC)."]}